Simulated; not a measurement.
{"formula": "MnCo3Pt12", "space_group": "P4/mmm", "property": "electric field gradients and quadrupole couplings", "method": {"name": "r²SCAN", "program": "dft", "known_error": "These runs use the DFT code's usual PAW data, as the ground state did."}, "notes": ["The gradients are for atoms at rest. Vzz is the tensor's principal value of largest size. A coupling is the size of eQVzz/h, for the isotope's tabulated quadrupole moment Q (Stone, IAEA, INDC(NDS)-0833, 2021). A site's number counts its element's sites in the structure's order.", "Spin–orbit coupling is left out, which can move the gradients at and beside Pt. In our tests it moved some heavy elements' by next to nothing, and Bi's in Bi₂Se₃ by over half.", "The gradients are those of the magnetic state, whose order, uneven filling of the orbitals or slight distortion can give a site a gradient or an asymmetry that the structure's symmetry forbids. Where it makes a site's atoms differ, the largest is given. An NQR line leaves out the hyperfine field of that order, which would split it.", "The remaining notes are on the crystal's structure and ground state.", "r²SCAN can give a metal moments that are too large, or that the real one lacks, and can choose the wrong order."], "caution": "Some of these results are doubtful; see the notes after them.", "structure": {"cell": {"a": 3.879, "c": 15.542}, "sites": [["Mn", "1a", 0, 0, 0], ["Co", "1b", 0, 0, 0.5], ["Co", "2g", 0, 0, 0.2518], ["Pt", "1c", 0.5, 0.5, 0], ["Pt", "1d", 0.5, 0.5, 0.5], ["Pt", "2h", 0.5, 0.5, 0.2516], ["Pt", "4i", 0, 0.5, 0.1274], ["Pt", "4i", 0, 0.5, 0.3759]], "relaxed_in": "r²SCAN", "starting_structure": "a calculated one from the Alexandria database"}, "values": {"sites": {"Mn": {"Vzz_1e21_V_per_m2": -0.18, "asymmetry": 0.0, "isotope": "55Mn", "quadrupole_coupling_size_MHz": 1.45, "highest_NQR_line_MHz": 0.435}, "Co1": {"Vzz_1e21_V_per_m2": -0.38, "asymmetry": 0.0, "isotope": "59Co", "quadrupole_coupling_size_MHz": 3.88, "highest_NQR_line_MHz": 0.831}, "Co2": {"Vzz_1e21_V_per_m2": 0.47, "asymmetry": 0.0, "isotope": "59Co", "quadrupole_coupling_size_MHz": 4.78, "highest_NQR_line_MHz": 1.02}, "Pt1": {"Vzz_1e21_V_per_m2": -5.05, "asymmetry": 0.0, "Vzz_axis": "along c"}, "Pt2": {"Vzz_1e21_V_per_m2": -6.53, "asymmetry": 0.0, "Vzz_axis": "along c"}, "Pt3": {"Vzz_1e21_V_per_m2": -5.89, "asymmetry": 0.0, "Vzz_axis": "along c"}, "Pt4": {"Vzz_1e21_V_per_m2": -5.41, "asymmetry": 0.11, "Vzz_axis": "at right angles to c"}, "Pt5": {"Vzz_1e21_V_per_m2": -6.04, "asymmetry": 0.05, "Vzz_axis": "at right angles to c"}}}, "ground_state": {"method": "r²SCAN", "program": "dft", "energy_above_hull_meV_per_atom": null, "magnetic_order": "ferromagnetic"}, "notes_on_the_results": {"notes": ["By Löwdin's projections in the DFT code, Pt2's d orbitals hold 8.98 electrons, and dxy + dx²−y² − (dxz + dyz)/2 − dz² is +0.08, with z along the axis of Vzz; Pt3's d orbitals hold 8.98 electrons, and dxy + dx²−y² − (dxz + dyz)/2 − dz² is +0.08, with z along the axis of Vzz; Pt5's d orbitals hold 8.98 electrons, and dxy + dx²−y² − (dxz + dyz)/2 − dz² is +0.08, with z along the axis of Vzz. These counts move charge from anions to cations, so they compare only between sites with like neighbours, and to about 0.03 electron. A positive imbalance makes Vzz more positive, but uneven p orbitals, which aren't counted, often outweigh it.", "The gradient at Pt1, Pt2, Pt3, Pt4 and Pt5 is what is left of large parts that cancel.", "At Mn, Co1 and Co2, a coarser mesh of k-points may change the gradient by up to a quarter, or by 0.04 × 10²¹ V/m² where it is small.", "We haven't compared a gradient at Pt1, Pt2, Pt3, Pt4 and Pt5 with measurement, so the known error doesn't cover it.", "The remaining notes are on the crystal's structure and ground state.", "We don't give the energy above the hull, which is in doubt."]}, "run_times": {"this_property": ["r²SCAN single point with electric field gradients (16 atoms, 768 k-points, spin-polarised): 2.7 min on 16 vCPUs (Intel Xeon).", "r²SCAN single point with electric field gradients on a coarser k-mesh as a check (16 atoms, 392 k-points, spin-polarised): 4.9 min on 4 vCPUs (Intel Xeon).", "r²SCAN single point (16 atoms, 864 k-points, spin-polarised): 96 s on 16 vCPUs (AMD EPYC).", "Together these used 89 vCPU-minutes."]}}